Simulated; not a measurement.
{"formula": "LaMnC", "space_group": "P-1", "property": "plasma frequency and Fermi velocity", "method": {"name": "r²SCAN", "program": "The DFT code and BoltzTraP2 26.3.1", "known_error": "In our tests on 28 metals, its plasma frequencies missed the measured ones by 13% in the median and were mostly too high, most of all in the magnets Fe and FeSn, at 1.7 and 2.6 times the measured."}, "notes": ["BoltzTraP2 interpolated the bands from 2018 irreducible k-points. The sums over the Fermi surface are at 300 K, without spin–orbit coupling. The plasma frequency is Drude's, unscreened. All electrons are taken to have one mean free path λ, which isn't calculated. Correlations that make electrons heavier are left out.", "These are the figures of the magnetic order that is given, and can change much with that order.", "The remaining notes are on the crystal's structure and ground state.", "r²SCAN can give a metal moments that are too large, or that the real one lacks, and can choose the wrong order."], "caution": "Some of these results are doubtful; see the notes after them.", "structure": {"cell": {"a": 3.833, "b": 6.314, "c": 9.305, "alpha": 88.88, "beta": 87.72, "gamma": 74.29}, "sites": [["La", "2i", 0.1072, 0.4418, 0.1698], ["La", "2i", 0.3692, 0.0554, 0.6706], ["Mn", "2i", 0.1917, 0.6258, 0.5311], ["Mn", "2i", 0.302, 0.8738, 0.0338], ["C", "2i", 0.1812, 0.1634, 0.948], ["C", "2i", 0.3291, 0.3396, 0.4453]], "relaxed_in": "r²SCAN", "starting_structure": "a calculated one from the Alexandria database"}, "values": {"plasma_frequency_eV": 0.94, "rms_fermi_velocity_1e5_m_per_s": 1.58, "resistivity_times_mean_free_path_1e-16_ohm_m2": 93.7, "lowest_plasma_frequency_eV": 0.66, "highest_plasma_frequency_eV": 1.16, "resistivity_times_mean_free_path_along_best_axis_1e-16_ohm_m2": 65.6, "resistivity_times_mean_free_path_along_worst_axis_1e-16_ohm_m2": 162}, "ground_state": {"method": "r²SCAN", "program": "dft", "energy_above_hull_meV_per_atom": 78, "magnetic_order": "antiferromagnetic"}, "notes_on_the_results": {"notes": ["The plasma frequency is 1.16 eV at 9° from b, 0.93 at 28° from [10−1] and 0.66 at 19° from [101], with a root mean square of 0.94. On their own k-mesh, these sums have 0.24 states per eV and atom at the Fermi level.", "The resistivity times λ is 65.6 × 10⁻¹⁶ Ω m² at 8° from b, 94.4 at 27° from [10−1] and 162 at 21° from [101], with a harmonic mean of 93.7.", "In this method it has few carriers, whose number rests on a slight overlap of the bands, so these figures are only rough.", "The remaining notes are on the crystal's structure and ground state.", "The crystal's relaxation began in space group Pnma with 12 atoms in the primitive cell, and didn't keep that symmetry.", "Another structure of this formula, one from Alexandria in space group P4/nmm, lies 10 meV per atom below the crystal."]}, "run_times": {"this_property": ["r²SCAN single point with band energies, 12 runs (24 atoms, 240 k-points, spin-polarised): from 2.2 min (bands at 100 k-points) to 3.3 min (bands at 320 k-points) on 16 vCPUs, summing to 34 min.", "BoltzTraP2, band interpolation and Boltzmann transport, 4 runs (24 atoms, 16 bands): from 3 s (100 irreducible k-points) to 23 s (2,018 irreducible k-points) on 4 vCPUs (AMD EPYC), summing to 36 s.", "Together these used 9.0 vCPU-hours."]}}